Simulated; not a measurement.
{"formula": "La3Ir3Sb4", "space_group": "I-43d", "property": "Mössbauer parameters", "of": {"nucleus": "121Sb"}, "method": {"name": "r²SCAN", "program": "dft", "known_error": "In our tests its isomer shifts missed 16 measured ones by 0.5 mm/s on average, and its quadrupole couplings missed 83 measured ones of various elements, three of them Sb's, by 10% in the median."}, "notes": ["The parameters are for atoms at rest. Velocities are for the γ ray of 37.13 keV. The coupling is eQVzz, for the ground level's tabulated quadrupole moment Q of −543 mb (Stone, IAEA, INDC(NDS)-0833, 2021).", "The isomer shift is against InSb, from the density at the nucleus by a straight line that is fitted to the measured shifts of 16 sites. In our tests that line put InSb itself at +0.47 mm/s, and not at zero. How well it ranks similar crystals hasn't been tested.", "Spin–orbit coupling is left out, which can move the gradients at and beside Ir and Sb. In our tests it moved some heavy elements' by next to nothing, and Bi's in Bi₂Se₃ by over half."], "values": {"sites": {"Sb": {"isomer_shift_mm_per_s": 0.56, "quadrupole_coupling_mm_per_s": 3.52, "Vzz_1e21_V_per_m2": -8.03, "asymmetry": 0, "Vzz_axis": "along ⟨111⟩"}}}, "structure": {"cell": {"a": 9.978}, "sites": [["La", "12a", 0.375, 0, 0.25], ["Ir", "12b", 0.875, 0, 0.25], ["Sb", "16c", 0.0759, 0.0759, 0.0759]], "relaxed_in": "r²SCAN", "starting_structure": "a calculated one from the Alexandria database"}, "ground_state": {"method": "r²SCAN", "program": "dft", "energy_above_hull_meV_per_atom": 113, "magnetic_order": "none"}, "notes_on_the_results": {"notes": ["By Löwdin's projections, Sb's valence shell holds 1.59 s and 3.43 p electrons, of which the p orbital along the axis of Vzz holds 1.21 electrons, and the two across it 1.11 each on average. These counts move charge from anions to cations, so they compare only between sites with like neighbours, and to about 0.03 electron. In our tests an imbalance of under 0.2 electron followed the gradient poorly. In a few test crystals an s electron was worth about −19 mm/s of shift, and a p electron +1."]}, "run_times": {"this_property": ["r²SCAN single point with electric field gradients (20 atoms, 8×8×8 k-mesh): 47 s on 16 vCPUs (Intel Xeon).", "r²SCAN single point with electric field gradients (20 atoms, 6×6×6 k-mesh): 94 s on 4 vCPUs (Intel Xeon).", "r²SCAN single point (20 atoms, 6×6×6 k-mesh): 1.7 min on 4 vCPUs (Intel Xeon).", "Together these used 26 vCPU-minutes."]}}